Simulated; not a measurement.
{"formula": "Rb3CaCe3Se8", "space_group": "R-3m", "property": "magnetic ground state among collinear orders", "method": {"name": "r²SCAN+rVV10", "program": "dft", "known_error": "On compounds of Ce, Yb and the actinides in our tests, it told rightly whether a magnet has a net moment or is an antiferromagnet in 29 of 41, and gave moments to 30 of 43 that have no magnetic order. Its competing phases and elements may have used any of our builds. Put on one zero, their energies agreed within 0.13 meV per atom in nine of ten, but about one magnetic run in fifty ended in another state."}, "notes": ["The moments are spins alone, and a site's is that within a sphere whose radius is about 0.4 of its atom's shortest bond.", "The polarisation is averaged over about 0.1 eV.", "r²SCAN leaves the 4f electron of trivalent Ce at the Fermi level, which can make an insulator a metal. A partly filled 4f shell has several states in r²SCAN, and a calculation can end in one that is up to 0.1 eV per atom above the lowest.", "r²SCAN+rVV10 can give a metal moments that are too large, or that the real one lacks, and can choose the wrong order.", "The moment on Ce is the spin alone, without the orbital moment, which opposes the spin and is usually larger."], "caution": "Some of these results are doubtful; see the notes after them.", "structure": {"cell": {"a": 8.531, "c": 23.749}, "sites": [["Rb", "9d", 0.5, 0, 0.5], ["Ca", "3a", 0, 0, 0], ["Ce", "9e", 0.5, 0, 0], ["Se", "6c", 0, 0, 0.2665], ["Se", "18h", 0.1617, 0.8383, 0.6016]], "relaxed_in": "r²SCAN+rVV10", "starting_structure": "a calculated one from the Alexandria database"}, "values": {"magnetic_order": "ferromagnetic", "kind_of_order_is_decided_in_this_method": false, "net_moment_μB_per_formula_unit": 1.0, "magnetisation_T": 0.023, "site_moments_μB": {"Ce": 0.42}, "spin_polarisation_at_fermi_level_percent": 100, "whole_band_gap_of_the_insulating_spin_eV": 1.57, "list_of_orders": [{"order": "spins opposed in none of the Ce–Ce pairs at 4.27 Å and all at 8.29 Å", "energy_meV_per_magnetic_atom": 0.0}, {"order": "parallel spins", "energy_meV_per_magnetic_atom": 0}, {"order": "spins opposed in 2/3 of the Ce–Ce pairs at 4.27 Å and 1/3 at 8.29 Å", "energy_meV_per_magnetic_atom": 1.7}, {"order": "spins opposed in 2/3 of the Ce–Ce pairs at 4.27 Å and 2/3 at 8.29 Å", "energy_meV_per_magnetic_atom": 1.8}]}, "ground_state": {"method": "r²SCAN+rVV10", "program": "dft", "energy_above_hull_meV_per_atom": 55}, "notes_on_the_results": {"notes": ["By their coarse meshes of k-points, the list's energies can be several meV off.", "The magnetic order is undecided, since the lowest states are too close to rank with confidence. One of them has opposed spins and no net moment, and the values are for another.", "This is the lowest state found from five collinear starts. The list's distances and energies, per Ce, are from rougher runs with fewer k-points, on the structure relaxed from parallel spins. With the full k-points, and relaxed only where that promised a gain, the best other state lies within 0.1 meV per Ce of it. The list leaves out the state without moments, which lies at +91.", "The ground state's Fermi level lies less than 0.1 eV above a gap of about 0.7 eV, with 1 electron between them for every 15 atoms, and less than 0.1 eV below a gap of about 0.4 eV, with 2 holes between them for every 15 atoms. It is a half-metal, with its gap in the minority spin."]}}